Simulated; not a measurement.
{"formula": "Ba2AlTaS6", "space_group": "R-3m", "property": "elastic stiffness", "method": {"name": "r²SCAN, from the stresses under small strains with the atoms relaxed, at 0 K", "program": "dft", "known_error": "In our tests of r²SCAN on semiconductors and insulators without moments, the bulk modulus was typically 6% from the measured one (167 crystals), and the shear modulus 4%, mostly too high (57)."}, "notes": ["The values leave out spin–orbit coupling."], "caution": "Some of these results are doubtful; see the notes after them.", "structure": {"cell": {"a": 6.841, "c": 34.133}, "sites": [["Ba", "6c", 0, 0, 0.1237], ["Ba", "6c", 0, 0, 0.2923], ["Al", "3a", 0, 0, 0], ["Al", "3b", 0, 0, 0.5], ["Ta", "6c", 0, 0, 0.414], ["S", "18h", 0.163, 0.837, 0.4579], ["S", "18h", 0.1642, 0.8358, 0.0405]], "relaxed_in": "r²SCAN", "starting_structure": "a calculated one from the Alexandria database"}, "values": {"bulk_modulus_GPa": null, "shear_modulus_GPa": null, "young_modulus_GPa": null, "poisson_ratio": null, "elastically_stable": null, "elastic_constants_GPa": null, "density_g_per_cm3": 4.86}, "ground_state": {"method": "r²SCAN", "program": "dft", "energy_above_hull_meV_per_atom": 88, "magnetic_order": "none"}, "notes_on_the_results": {"notes": ["A strain of about 1% moves atoms by up to 0.58 Å, and that cell ends about 8 meV per atom below the relaxed crystal. So the crystal is unstable, or only a small barrier keeps it from a lower structure, and there are no reliable elastic constants. Atoms of the site S2, counting that element's sites in the structure's order, move furthest, one of them roughly along [2−2−1], under the strain ε₁ = −0.3%, ε₂ = −0.8%, ε₆ = −0.9% (x along a and y in the plane of a and b).", "A linear fit to the stresses all the same gives, in GPa, C₁₁ = 102, C₁₂ = 38.6, C₁₃ = 33.8, C₃₃ = 143, C₄₄ = −26.1, C₁₄ = 16.0 (atoms relaxed under strains of about 1%, x along a and y in the plane of a and b). By those the crystal would be mechanically unstable, but such a fit can't show that it is. These numbers may be far off, and don't count as results.", "That fit includes the lower structure's stress, so its numbers aren't this crystal's.", "The remaining notes are on the crystal's structure and ground state.", "At its size, the gap in r²SCAN is typically 20 to 40% too narrow, by our tests, and can be under half the real one."]}, "run_times": {"this_property": ["r²SCAN relaxation in a fixed cell for the elastic constants, 4 runs (20 atoms, 108 k-points): from 57 s (10 steps) to 1.9 min (11 steps) on 16 vCPUs (AMD EPYC), summing to 5.3 min."]}}